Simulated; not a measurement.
{"formula": "CrGeTe3", "space_group": "R-3", "property": "dielectric response", "method": {"name": "r²SCAN+rVV10 finite displacements for the vibrations and the Born charges, by forces and Berry phases, and PBEsol+U (U = 2.8 eV on Cr) perturbation theory for the electronic permittivity, at 0 K, in its magnetic order", "program": "dft", "known_error": "In our tests on magnetic insulators, nearly all with a U, PBEsol's electronic permittivity on its own structures was typically 17% above the measured one (17 crystals, whose mean errors ran from 5 to 40%), and in CrN, where it stood in as it does here, both permittivities were about 35% above those of one measured film, but no tested crystal was made of layers or chains."}, "notes": ["The values leave out spin–orbit coupling.", "The remaining notes are on the crystal's structure and ground state.", "Without a U, the gap in r²SCAN+rVV10 of a compound with moments on an open d shell can be several times too narrow.", "With spin–orbit coupling a gap in r²SCAN+rVV10 is usually too narrow, so it needn't be nearer the real one than the gap without.", "r²SCAN+rVV10 can choose the wrong magnetic order, or give one to a crystal that really has none."], "caution": "Some of these results are doubtful; see the notes after them.", "values": {"static_permittivity": null, "electronic_permittivity": null, "ionic_permittivity": null, "refractive_index": null, "principal_refractive_indices": null, "birefringence": null, "reflectance_below_the_gap": null, "electronic_polarisability_Å3_per_formula_unit": null, "static_permittivity_tensor": null, "electronic_permittivity_tensor": null, "born_charges_e": null, "infrared_active_frequencies_cm-1": null, "permittivity_that_each_adds": null, "other_optical_frequencies_cm-1": null, "highest_polar_longitudinal_frequency_cm-1": null}, "structure": {"cell": {"a": 6.875, "c": 20.768}, "sites": [["Cr", "6c", 0, 0, 0.1658], ["Ge", "6c", 0, 0, 0.4427], ["Te", "18f", -0.0029, 0.3671, 0.583]], "relaxed_in": "r²SCAN+rVV10", "starting_structure": "a measured one from the Crystallography Open Database"}, "measured": ["The measured highest Raman-active phonon that isn't an LO mode is 297 cm⁻¹, at 8 K, by Raman spectroscopy, on a single crystal (Tian et al., arXiv:1410.1898, 2014).", "A measured frequency includes anharmonicity, which a harmonic one leaves out, and a mode that the measurement doesn't see can lie higher."], "ground_state": {"method": "r²SCAN+rVV10", "program": "dft", "energy_above_hull_meV_per_atom": 0, "magnetic_order": "ferromagnetic"}, "notes_on_the_results": {"notes": ["Perturbation theory here doesn't take r²SCAN with spin, so the electronic permittivity is PBEsol+U's, on the same structure. HSE06 gave no electronic permittivity. The response to a field didn't converge with the k-points of our usual mesh, and no finer one was run. So PBEsol stood in for HSE06, with a U of 2.8 eV on Cr. In our tests PBEsol+U's value was 8 to 34% above HSE06's in seven magnets, and 81% in one with a narrow gap, so it doesn't compare well with another crystal's in HSE06.", "The numbers that follow are only as calculated, and are too unsure to count as results. The response to a field didn't converge with the k-points of our usual mesh, and a run on a finer one gave no result. The DFT code puts the error of ε∞ at 2.3.", "Electronic permittivity ε∞, with the ions held: 19.49 in the plane of a and b and 11.26 along c, with a mean of 16.75. Well below the gap and above the vibrations, the mean gives a refractive index of 4.092, and the birefringence is 1.059, with the lower index for a field along c.", "Born charges in e, as means over directions: Cr +1.00 (principal values +0.32, +1.34 and +1.34), Ge +1.42 (principal values +0.25, +2.01 and +2.01), Te −0.81 (principal values −1.36, −1.01 and −0.06).", "Static permittivity, with the ions free and the cell held: 21.0 in the plane of a and b and 11.3 along c, with a mean of 17.8. Of the 1.02 that the ions add to the mean permittivity, 0.50 comes from the vibration at 87 cm⁻¹ (kinetic energy 88% Te), 0.25 from that at 240 cm⁻¹ (69% Ge and 30% Te) and 0.23 from that at 212 cm⁻¹ (85% Cr and 14% Te). The polar vibrations' mean frequency, weighted by what each adds and taken over inverse squares, is 115 cm⁻¹.", "Optical vibrations at Γ, without the longitudinal shift, run from 69 to 294 cm⁻¹, and number 27. The lowest optical vibration's kinetic energy is 58% Ge and 36% Te, and the highest one's 98% Ge. With the field that a long polar wave brings, the polar vibrations reach 242 cm⁻¹ at most, so the highest frequency is still the 294 of one that isn't polar.", "A comparison in PBEsol, with a U of 2.8 eV on Cr, without dispersion forces, on the crystal relaxed again, gave no result. In PBEsol+U the gap is only 0.06 eV, under our limit of 0.1 eV, below which the response to a field may not be converged. That relaxation, and any run in PBEsol with phonons or Berry phases, count in this record's times, but not in its values."]}, "run_times": {"this_property": ["r²SCAN+rVV10 finite-difference Γ-point phonons with their ground state (10 atoms, 98 k-points, spin-polarised): 7.8 min on 16 vCPUs (AMD EPYC).", "r²SCAN+rVV10 single point with Berry-phase polarisation, 11 runs (10 atoms, 6×6×6 k-mesh, spin-polarised): 64 s to 3.4 min each on 16 vCPUs, summing to 29 min.", "HSE06 single point (10 atoms, 32 k-points, spin-polarised): 35 s on 16 vCPUs (AMD EPYC).", "HSE06 DFPT permittivity and Born charges with their ground state (10 atoms, 32 k-points, spin-polarised): 28 min on 32 vCPUs (AMD EPYC).", "PBEsol+U single point, 16 runs (10 atoms, spin-polarised): from 6 s (25 k-points, light settings) to 38 s (50 k-points) on 4 vCPUs (AMD EPYC), summing to 4.4 min.", "PBEsol+U search for the lowest filling of the orbitals, 3 runs (10 atoms, 16 k-points, spin-polarised, light settings): 4 to 95 s each on 4 vCPUs (AMD EPYC), summing to 1.7 min.", "PBEsol+U single point with band energies, 7 runs (10 atoms, 196 k-points, spin-polarised): from 8 s (bands at 15 k-points) to 21 s (bands at 93 k-points) on 16 vCPUs (AMD EPYC), summing to 89 s.", "PBEsol+U single point with band energies (10 atoms, 196 k-points, bands at 15 k-points, spin-polarised): 23 s on 4 vCPUs (AMD EPYC).", "PBEsol+U DFPT permittivity and Born charges with their ground state, 2 runs (10 atoms, spin-polarised): 8.6 min (196 k-points, 840-point k-mesh for the field's response in a reduced basis) and 36 min (648 k-points) on 32 vCPUs (Intel Xeon).", "PBEsol+U relaxation, 2 runs (10 atoms, spin-polarised): 10 s (196 k-points, 2 steps) and 14 s (81 k-points, 7 steps) on 16 vCPUs (AMD EPYC).", "Together these used 49 vCPU-hours."]}}